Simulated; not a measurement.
{"formula": "Rh3B", "space_group": "Imm2", "property": "plasma frequency and Fermi velocity", "method": {"name": "r²SCAN", "program": "The DFT code and BoltzTraP2 26.3.1", "known_error": "In our tests on 28 metals, its plasma frequencies missed the measured ones by 13% in the median and were mostly too high, most of all in the magnets Fe and FeSn, at 1.7 and 2.6 times the measured."}, "notes": ["BoltzTraP2 interpolated the bands from 1840 irreducible k-points. The sums over the Fermi surface are at 300 K, without spin–orbit coupling. The plasma frequency is Drude's, unscreened. All electrons are taken to have one mean free path λ, which isn't calculated. Correlations that make electrons heavier are left out.", "These are the figures of the magnetic order that is given, and can change much with that order."], "caution": "The crystal's structure or ground state is in some doubt; see the notes after the results.", "structure": {"cell": {"a": 2.773, "b": 7.572, "c": 4.638}, "sites": [["Rh", "2a", 0, 0, 0], ["Rh", "4d", 0, 0.1865, 0.4869], ["B", "2b", 0, 0.5, 0.1591]], "relaxed_in": "r²SCAN", "starting_structure": "a calculated one from the Alexandria database"}, "values": {"plasma_frequency_eV": 5.19, "rms_fermi_velocity_1e5_m_per_s": 3.36, "resistivity_times_mean_free_path_1e-16_ohm_m2": 6.96, "lowest_plasma_frequency_eV": 4.14, "highest_plasma_frequency_eV": 6.47, "resistivity_times_mean_free_path_along_best_axis_1e-16_ohm_m2": 5.15, "resistivity_times_mean_free_path_along_worst_axis_1e-16_ohm_m2": 10.4, "spin_polarisation_of_current_percent": 1}, "ground_state": {"method": "r²SCAN", "program": "dft", "energy_above_hull_meV_per_atom": 62, "magnetic_order": "ferromagnetic", "kind_of_order_is_decided_in_this_method": false}, "notes_on_the_results": {"notes": ["The plasma frequency is 6.47 eV along a, 4.65 along c and 4.14 along b, with a root mean square of 5.19.", "The resistivity times λ is 5.15 × 10⁻¹⁶ Ω m² along a, 7.09 along c and 10.4 along b, with a harmonic mean of 6.96.", "The mean plasma frequency is 3.68 eV for the majority spin and 3.65 eV for the minority spin, which add in squares. In these sums the two spins have 0.58 and 0.53 states per eV and atom, with root-mean-square velocities of 3.31 and 3.43 × 10⁵ m/s. With one relaxation time, the current's spin polarisation is 1%, in favour of the majority spin.", "The remaining notes are on the crystal's structure and ground state.", "Another structure of this formula, one built by analogy with a form of Co₃B, in space group Pnma, lies 27 meV per atom below the crystal.", "The magnetic order is undecided, since the lowest states are too close to rank with confidence. DFT often gives a metal weak moments that the real one lacks, so this one's may not be real."]}, "run_times": {"this_property": ["r²SCAN single point with band energies, 6 runs (4 atoms, 4,320 k-points, spin-polarised): from 15 s (bands at 320 k-points) to 99 s (bands at 920 k-points) on 16 vCPUs, summing to 3.8 min.", "BoltzTraP2, band interpolation and Boltzmann transport, 3 runs (4 atoms, 12 bands): from 13 s (265 irreducible k-points) to 25 s (1,840 irreducible k-points) on 4 vCPUs (AMD EPYC), summing to 51 s.", "Together these used 64 vCPU-minutes."]}}